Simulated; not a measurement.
{"formula": "TiZnGa2", "space_group": "P4/mmm", "property": "optical response and colour of a metal", "method": {"name": "r²SCAN", "program": "dft", "known_error": "In our tests on 21 metals, its reflectance near 633 nm missed the measured one by 4 percentage points in the median, but by 19 to 28 in copper, TiN and AuAl₂, and in an earlier test by 38 in VN."}, "notes": ["The spectrum is that of independent particles, without local fields or spin–orbit coupling. The free electrons' damping isn't calculated, but taken as 0.1 eV. The transitions between bands are smeared by 0.1 eV, and their lifetimes, which would smooth peaks and dips, are left out.", "A reflectance is a flat surface's at normal incidence, and the colour is that of its mirror reflection in daylight. They and ε are means over polarisations. The film is free-standing and has that mean ε, and the sunlight is AM1.5G. The sphere is far smaller than the wavelength, and a value for a range is a mean over photon energy.", "The lowest plasmon is taken as the first energy at which ε₁ rises through zero with an ε₂ under 2, or under 5 if that zero is sharp. The strongest peak of energy loss can lie far higher. Over 8 eV ε₁ often grazes zero, so the plasmon can be many eV wide, and another zero could have counted. Its energy hasn't been tested against measurement."], "structure": {"cell": {"a": 3.929, "c": 3.847}, "sites": [["Ti", "1a", 0, 0, 0], ["Zn", "1c", 0.5, 0.5, 0], ["Ga", "2e", 0, 0.5, 0.5]], "relaxed_in": "r²SCAN", "starting_structure": "a calculated one from the Materials Project"}, "values": {"unscreened_plasma_energy_of_free_electrons_eV": 5.33, "least_unscreened_plasma_energy_over_polarisations_eV": 5.22, "polarisation_of_plasmon_and_onset": "none, as they are those of the mean ε", "lowest_plasmon_eV": 15.28, "interband_onset_eV": null, "reflectance_percent": {"450 nm": 54, "550 nm": 53, "633 nm": 50, "650 nm": 50}, "permittivity_at_633_nm": {"ε1": 13, "ε2": 22}, "interband_ε2": {"0.5 eV": 11, "0.75 eV": 12, "1 eV": 13, "1.25 eV": 14, "1.5 eV": 16, "2 eV": 22, "3 eV": 15, "5 eV": 16}, "colour_CIELAB": {"L*": 78, "a*": -3, "b*": 0, "C*": 3}, "sunlight_absorbed_by_an_opaque_piece_percent": 47, "daylight_through_a_10_nm_film_percent": 17, "width_of_hyperbolic_range_eV": 0.0, "absorption_of_a_small_sphere_in_water_um2_per_um3": {"400 to 700 nm": 11, "700 to 1350 nm": 6.0}, "mean_interband_ε2_from_800_to_2500_nm": 13}, "ground_state": {"method": "r²SCAN", "program": "dft", "energy_above_hull_meV_per_atom": 0, "magnetic_order": "none"}, "notes_on_the_results": {"notes": ["The free electrons' plasma energy is 5.33 eV (5.2 across c and 5.5 along c). The mean ε₁ first rises through zero at 1.07 eV, but with an ε₂ of 15 that is too damped to count as a plasmon. The lowest zero that is sharp, or has little loss, is the plasmon at 15.28 eV.", "Up to 8 eV, the mean ε₂ of the transitions between bands has local peaks of 25 at 2.3 eV and 22 at 4.2 eV. It is already over 1 at 0.3 eV, the lowest energy that is looked at, so no onset is given. A clear window, in which it stays under 1 just above the plasmon, is looked for only where the plasmon lies under 5 eV.", "At 633 nm, depending on the polarisation, it reflects 51% across c and 48% along c, a contrast of 3 points.", "Between 0.5 and 5 eV, a small sphere of it in water absorbs with its most prominent peak at 1.04 eV, where its cross-section for each volume is 7.3 μm² per μm³ and ε is −0.63 + 13i for the polarisation that absorbs most. By 5 eV that cross-section has risen further, to 34. The sphere's plasmon needs ε₁ near −3.5 and a small ε₂.", "From 4.21 eV to 4.67 eV, ε₁ is negative for one polarisation and positive for another, and that is the widest of several such stretches. But to count as hyperbolic it has to be larger in size than ε₂ in both, and no such range is 0.05 eV wide. Within that stretch it comes nearest at 4.44 eV, where ε is −4.6 + 20i across c and 4.3 + 19i along c."]}, "run_times": {"this_property": ["r²SCAN single point with independent-particle optics (4 atoms, 972 k-points, 24 empty bands): 77 s on 4 vCPUs (AMD EPYC)."]}}